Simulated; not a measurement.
{"formula": "Mo2CrSi", "space_group": "Ama2", "property": "relaxed structure and formation energy", "method": {"name": "r²SCAN", "program": "dft", "known_error": "On magnetic metals in our tests, it missed measured formation enthalpies by 0.08 eV per atom and volumes by 2% on average. Its competing phases and elements may have used any of our builds. Put on one zero, their energies agreed within 0.13 meV per atom in nine of ten, but about one magnetic run in fifty ended in another state."}, "notes": ["A learned potential took the relaxation's first steps, and DFT finished it. No distortion of lower symmetry was looked for, except any that an order of spins or orbitals brings, so the crystal may be unstable against one.", "The hull is built from a list of measured and predicted phases of these elements, in the same method. Most of those were relaxed by a learned potential and then loosely by DFT, which in a few left the potential's cell as it was.", "In our tests the cohesive energies of 22 transition metals missed by 0.4 eV per atom on average, and a compound carries its elements' errors in proportion.", "The states at the Fermi level are averaged over about 0.1 eV.", "A label such as Mo1 counts that element's sites, in the structure's order.", "The formation energy is relative to bcc Mo, antiferromagnetic bcc Cr and diamond Si.", "Our list of phases has no other structure of this formula, so none was compared.", "r²SCAN puts the magnetic metals Cr, Fe and Co too low in energy beside many of their compounds, so one that has been made can seem unstable, most of all where that element is among its competing phases. In our tests, the formation energies of CoSb, Co₂P, Zr₂Co, HfCo₂, FeGe, FeSi and Cr₃Si lay about 0.1 to 0.2 eV per atom above measured ones, but those of Pt's alloys with Cr or Fe (CrPt₃, FePt, FePt₃ and Fe₃Pt) lay about as far below.", "r²SCAN can give a metal moments that are too large, or that the real one lacks, and can choose the wrong order."], "values": {"formation_energy_eV_per_atom": -0.226, "energy_above_hull_meV_per_atom": 64, "cohesive_energy_eV_per_atom": 5.08, "band_gap_eV": 0.0, "states_at_fermi_level_per_eV_per_atom": 0.48, "unenhanced_sommerfeld_coefficient_mJ_per_K2_per_mol_of_atoms": 1.13, "density_g_per_cm3": 8.25, "volume_Å3_per_atom": 13.69, "magnetic_order": "antiferromagnetic", "kind_of_order_is_decided_in_this_method": true, "net_moment_μB_per_formula_unit": 0.0, "dimensions_of_bonding": 3, "is_polar": true, "nearest_neighbours_Å": {"Mo–Cr": 2.36, "Mo–Mo": 2.43, "Cr–Si": 2.61}, "neighbours": {"Mo1": "6 Mo (2 at 2.43, 2 at 2.91 and 2 at 2.92 Å), 4 Si (2 at 2.64 and 2 at 2.69 Å) and 4 Cr (2 at 2.92 and 2 at 2.94 Å)", "Mo2": "4 Cr (1 at 2.36, 1 at 2.39 and 2 at 2.94 Å), 4 Si (1 at 2.65, 1 at 2.70 and 2 at 2.71 Å) and 6 Mo (2 at 2.91, 2 at 2.92 and 2 at 2.95 Å)", "Cr": "8 Mo (2 at 2.36 to 2.39 and 6 at 2.92 to 2.94 Å), 4 Si (1 at 2.61, 1 at 2.66 and 2 at 2.70 Å) and 2 Cr at 2.94 Å", "Si": "4 Cr (1 at 2.61, 1 at 2.66 and 2 at 2.70 Å) and 8 Mo at 2.64 to 2.71 Å [icosahedron]"}, "lowest_mixture_of_other_formulas": [{"formula": "Mo3Si", "space_group": "Pm-3n", "share_of_atoms": 0.4, "formation_energy_eV_per_atom": -0.329, "structure_is_from": "the Materials Project"}, {"formula": "Mo4CrSi3", "space_group": "I4/mcm", "share_of_atoms": 0.4, "formation_energy_eV_per_atom": -0.395, "structure_is_by_analogy": true}, {"formula": "Cr", "share_of_atoms": 0.2}], "energy_above_that_mixture_meV_per_atom": 64}, "structure": {"cell": {"a": 4.852, "b": 6.714, "c": 6.725}, "sites": [["Mo", "4a", 0, 0, 0], ["Mo", "4b", 0.25, 0.1253, 0.3736], ["Cr", "4b", 0.25, 0.3769, 0.1216], ["Si", "4b", 0.25, 0.2435, 0.7496]], "relaxed_in": "r²SCAN", "before_relaxation": {"source": "a calculated one from the Open Quantum Materials Database", "space_group": "Ama2", "cell": {"a": 4.872, "b": 6.733, "c": 6.734}, "sites": [["Mo", "4a", 0, 0, 0], ["Mo", "4b", 0.25, 0.1234, 0.3765], ["Cr", "4b", 0.25, 0.3756, 0.1237], ["Si", "4b", 0.25, 0.2431, 0.7502]]}}, "run_times": {"relaxation_and_ground_state": ["The learned potential PET-OMat, first guess at the structure, which DFT may not use (8 atoms): 14 s on 4 vCPUs (AMD EPYC).", "r²SCAN single point, 8 runs (8 atoms): from 13 s (392 k-points, light settings) to 32 s (392 k-points, spin-polarised, light settings) on 4 vCPUs (AMD EPYC), summing to 2.7 min.", "r²SCAN single point, 16 runs (spin-polarised): from 12 s (8 atoms, 360 k-points, light settings) to 2.6 min (32 atoms, 96 k-points, light settings) on 16 vCPUs, summing to 8.3 min.", "r²SCAN relaxation, 8 runs (8 atoms): from 9 s (320 k-points, 5 steps) to 91 s (810 k-points, spin-polarised, 6 steps) on 16 vCPUs (AMD EPYC), summing to 5.0 min.", "r²SCAN single point (8 atoms, 360 k-points, spin-polarised, light settings): 81 s on 4 vCPUs (AMD EPYC).", "r²SCAN single point with band energies (8 atoms, 810 k-points, bands at 524 k-points, spin-polarised): 37 s on 16 vCPUs (AMD EPYC).", "Together these used 4.0 vCPU-hours."]}}